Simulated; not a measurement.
{"formula": "Tl2LaBiSe4", "space_group": "P2/m", "property": "effective masses", "method": {"name": "r²SCAN+rVV10 without spin–orbit coupling or phonons, as the bare bands' conductivity masses, averaged over each edge's carriers at 300 K", "program": "The DFT code and BoltzTraP2 26.3.1", "known_error": "In our tests on two lead chalcogenides, of whose gaps spin–orbit coupling takes much, masses without it were about four times the measured ones or more."}, "notes": ["A carrier's mass is the harmonic mean over directions.", "The distance to the next band is the least at one k-point, among the states within 0.1 eV of the edge.", "Coordinates of k are in the reciprocal axes of the conventional cell.", "The remaining notes are on the crystal's structure and ground state.", "The ground state's two gaps alone don't show whether spin–orbit coupling has inverted the bands.", "Without spin–orbit coupling, the gap in r²SCAN+rVV10 of a compound of Pb, Bi or Po can be far wider than the real one, as it is in PbTe and Bi₂Te₃.", "With spin–orbit coupling a gap in r²SCAN+rVV10 is usually too narrow, unless the bands are inverted, so it needn't be nearer the real one than the gap without."], "caution": "Some of these results are doubtful; see the notes after them.", "values": {"electron_mass_mₑ": 0.22, "electron_masses_by_direction_mₑ": {"along b": 0.13, "along [101]": 0.19, "at 4° from [10−1]": 1.1}, "electron_density_of_states_mass_mₑ": 0.29, "effective_density_of_conduction_states_at_300_K_per_cm3": 4e+18, "conduction_bottom_at": "Γ", "distance_to_the_next_conduction_band_eV": 0.28, "hole_mass_mₑ": 0.41, "hole_masses_by_direction_mₑ": {"at 4° from the normal to the ab plane": 0.31, "across that direction": 0.49}, "hole_density_of_states_mass_mₑ": 0.4, "effective_density_of_valence_states_at_300_K_per_cm3": 6.3e+18, "valence_top_at": "zone-boundary point k = (0, 0, 0.5)", "distance_to_the_next_valence_band_eV": 1.0}, "structure": {"cell": {"a": 7.473, "b": 4.319, "c": 7.995, "beta": 108.27}, "sites": [["Tl", "1a", 0, 0, 0], ["Tl", "1e", 0.5, 0.5, 0], ["La", "1f", 0, 0.5, 0.5], ["Bi", "1g", 0.5, 0, 0.5], ["Se", "2m", 0.2426, 0, 0.7166], ["Se", "2n", 0.2646, 0.5, 0.2834]], "relaxed_in": "r²SCAN+rVV10", "starting_structure": "a calculated one from the Alexandria database"}, "ground_state": {"method": "r²SCAN+rVV10", "program": "dft", "energy_above_hull_meV_per_atom": 8, "magnetic_order": "none"}, "notes_on_the_results": {"notes": ["Spin–orbit coupling, which is left out, takes much of HSE06's gap, so the real masses may be far from these, and even several times lighter.", "Spin–orbit coupling may invert these bands, which would make these masses false."]}, "run_times": {"this_property": ["r²SCAN+rVV10 single point with band energies, 5 runs (8 atoms, 100 k-points): from 5 s (bands at 72 k-points) to 11 s (bands at 320 k-points) on 16 vCPUs (AMD EPYC), summing to 41 s.", "BoltzTraP2, band interpolation and Boltzmann transport (8 atoms, 3 bands, 568 irreducible k-points): 6 s on 4 vCPUs (AMD EPYC).", "Together these used 11 vCPU-minutes."]}}